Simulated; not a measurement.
{"formula": "Tl2Zr3OF12", "space_group": "R-3m", "property": "large polarons", "method": {"name": "r²SCAN, by Fröhlich's model and Feynman's solution of it, from the band masses, the Born charges and the vibrations at Γ", "program": "dft", "known_error": "In our tests on six simple semiconductors and halides, the electrons' coupling lay within 20% of the value that follows from measurements in five (listed by Devreese, arXiv:cond-mat/0004497) and was half of it in CuCl (whose measured phonon we took from memory), and holes, edges of d or f bands and compounds of Pb, Bi or Po weren't tested."}, "notes": ["Spin–orbit coupling is left out. Where an edge is made of the levels of Tl, other than s levels, it can change that carrier's mass severalfold, and the other values change with the mass.", "Masses are in electron masses, at the polar phonons' energy from each band edge, and α is the Fröhlich coupling. The model leaves out short-range forces, which can trap a carrier whatever its α.", "Here k is in the reciprocal vectors of the cell that is given.", "The remaining notes are on the crystal's structure and ground state.", "The gap of a halide in r²SCAN is typically 25 to 35% too narrow, by our tests."], "caution": "Some of these results are doubtful; see the notes after them.", "structure": {"cell": {"a": 7.742, "c": 29.855}, "sites": [["Tl", "3a", 0, 0, 0], ["Tl", "3b", 0, 0, 0.5], ["Tl", "6c", 0, 0, 0.1387], ["Zr", "18h", 0.1511, 0.8489, 0.2729], ["O", "6c", 0, 0, 0.2878], ["F", "18f", 0.3517, 0, 0], ["F", "18h", 0.1118, 0.8882, 0.5947], ["F", "18h", 0.1435, 0.8565, 0.2062], ["F", "18h", 0.1645, 0.8355, 0.9254]], "relaxed_in": "r²SCAN", "starting_structure": "a measured one from the Crystallography Open Database"}, "values": {"electron_frohlich_coupling": 28.0, "electron_polaron_binding_meV": null, "electron_polaron_mass_m_e": null, "hole_frohlich_coupling": 12.4, "hole_polaron_binding_meV": null, "hole_polaron_mass_m_e": null, "mean_longitudinal_polar_phonon_meV": 39}, "ground_state": {"method": "r²SCAN", "program": "dft", "energy_above_hull_meV_per_atom": 0, "magnetic_order": "none"}, "notes_on_the_results": {"notes": ["ε∞ is 2.96 and ε₀ is 15.5, and 1/ε∞ − 1/ε₀, as a mean over directions, is 0.274. The longitudinal polar modes that screen most lie between 10 and 82 meV. One mean stands for them only roughly.", "Electrons, at Γ: the conductivity mass is 30, and α uses ⟨√m⟩² = 24, over 2 bands. Summed over the polar modes, α is 27.97, and with a mean phonon of 38 meV the length √(ħ/2mω) is 2.0 Å. The polaron is bound by 3300 meV, and its mass is 700000. With the band's anisotropy, the coupling is taken to add to the polaron's mass as α = 33.29 would in a round band. The bands' mixing, which is left out, would make the polaron heavier. By direction and band, the masses run from about 3.8 to 200 or more, so one mass stands for them only roughly. The polaron's binding and mass count as no value, since so strongly coupled a carrier may well trap itself and hop, which a large polaron's model doesn't describe.", "Holes, at a point near k = (0.33, 0.33, 0.33): the conductivity mass is 3.1, and α uses ⟨√m⟩² = 4.7. Summed over the polar modes, α is 12.39, and with a mean phonon of 38 meV the length √(ħ/2mω) is 4.6 Å. The polaron is bound by 727 meV, and its mass is 2900. With the band's anisotropy, the coupling is taken to add to the polaron's mass as α = 15.48 would in a round band. By direction and band, the masses run from about 2.1 to 69 or more, so one mass stands for them only roughly. The polaron's binding and mass count as no value, since so strongly coupled a carrier may well trap itself and hop, which a large polaron's model doesn't describe."]}, "run_times": {"this_property": ["r²SCAN DFPT Γ-point phonons, permittivity and Born charges with their ground state (36 atoms, 25 k-points, further k-points of its own for the field's response): 98 s on 16 vCPUs (Intel Xeon).", "r²SCAN single point with band energies, 2 runs (36 atoms, 25 k-points): 35 s (bands at 56 k-points) and 2.8 min (bands at 393 k-points) on 16 vCPUs (Intel Xeon).", "r²SCAN single point with band energies (36 atoms, 25 k-points, bands at 1 k-point): 19 s on 4 vCPUs (Intel Xeon).", "Together these used 82 vCPU-minutes."]}}